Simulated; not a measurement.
{"formula": "CaY3Zn2", "space_group": "P4/mmm", "property": "a calculation that gave no result", "of": {"calculation": "the spins' linear response", "settings": {"transition": "Curie", "functional": "r2SCAN"}}, "method": {"name": "the spins' linear response, for the crystal as relaxed in r²SCAN", "program": "dft"}, "caution": "The crystal's structure or ground state is in some doubt; see the notes after the results.", "structure": {"cell": {"a": 3.596, "c": 12.769}, "sites": [["Ca", "1a", 0, 0, 0], ["Y", "1d", 0.5, 0.5, 0.5], ["Y", "2h", 0.5, 0.5, 0.2287], ["Zn", "2g", 0, 0, 0.3622]], "relaxed_in": "r²SCAN", "starting_structure": "a calculated one from the Alexandria database"}, "ground_state": {"method": "r²SCAN", "program": "dft", "energy_above_hull_meV_per_atom": 51, "magnetic_order": "ferromagnetic", "kind_of_order_is_decided_in_this_method": false}, "notes_on_the_results": {"notes": ["The calculation in r²SCAN gave no ordering temperature. The response couldn't be completed, as happens where a moment dies on the finer mesh or the state is unstable, so there are no values.", "The remaining notes are on the crystal's structure and ground state.", "The magnetic order is undecided, since a rougher run with opposed spins, which are slight within the atomic spheres, ended near or below parallel spins and wasn't followed up. DFT often gives a metal weak moments that the real one lacks, so this one's may not be real."]}, "run_times": {"this_calculation": ["r²SCAN single point (6 atoms, 128 k-points, spin-polarised, light settings): 9 s on 4 vCPUs (AMD EPYC).", "r²SCAN single point with exchange couplings, stopped by an error (6 atoms, 648 k-points, spin-polarised): 2.0 min on 16 vCPUs (AMD EPYC).", "Together these used 33 vCPU-minutes."]}}